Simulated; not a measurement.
{"formula": "YbCdPb", "space_group": "P-62m", "property": "shifts of the vibrations at Γ with pressure", "method": {"name": "harmonic modes at Γ, from force constants by perturbation theory in r²SCAN, in cells with 2% less and more volume, with the shape and atoms relaxed", "program": "The DFT code, with our own scripts for the modes and their slopes", "known_error": "In our only test on a metal, Sb, the slope was nearly twice the measured one, while in 14 insulators without moments, half of 62 measured slopes, all under 10 cm⁻¹ per GPa, were met within 0.4."}, "notes": ["A Grüneisen parameter is −d ln ν/d ln V, and a slope is that times the frequency over the bulk modulus, both at zero pressure and 0 K.", "Under 50 cm⁻¹ neither a Grüneisen parameter nor a slope counts as a value, since a small error in the forces can change them much.", "In our tests, two codes' Grüneisen parameters differed by up to 0.15 for lines above 170 cm⁻¹, and mostly by up to 0.4 for those from 90 to 150, and none under 90 was compared. For a line near 90 cm⁻¹ that pressure softens fast, they were −5.9 and −4.4.", "In our tests on 20 non-magnetic metals in r²SCAN, 1.5 times the k-points along each axis changed the highest line's Grüneisen parameter by 3% or less in 18, and by 10 and 14% in the other two.", "The k-points can move a metal's low modes far: in our tests a denser mesh raised one by half in one metal, and made a large imaginary one real in another.", "The vibrations are calculated without spin–orbit coupling, which can shift them with such heavy atoms.", "The remaining notes are on the crystal's structure and ground state.", "r²SCAN binds trivalent Yb too weakly, by about 0.6 eV for each Yb atom beyond its usual error, and divalent YbCl₂ by 0.4, in our tests against measurement. It also puts Yb's filled 4f levels too high, which narrows the gap of a compound of divalent Yb or closes it."], "caution": "Some of these results are doubtful; see the notes after them.", "values": {"highest_mode_slope_cm-1_per_GPa": 5.0, "highest_mode_gruneisen_parameter": 2.0, "least_gruneisen_parameter_of_modes_from_50_cm-1": 1.5, "modes": [{"frequency_cm-1": 34, "symmetry": "A2″", "allowed_in": "infrared", "gruneisen_parameter": null, "slope_cm-1_per_GPa": null, "kinetic_energy_and_motion": "Pb 51%, Cd 36%"}, {"frequency_cm-1": 42, "symmetry": "E′", "allowed_in": "Raman and infrared", "gruneisen_parameter": null, "slope_cm-1_per_GPa": null, "kinetic_energy_and_motion": "Pb 49%, Cd 47%"}, {"frequency_cm-1": 57, "symmetry": "A1′", "allowed_in": "Raman", "gruneisen_parameter": 2.1, "slope_cm-1_per_GPa": 2.5, "kinetic_energy_and_motion": "Yb 97%"}, {"frequency_cm-1": 59, "symmetry": "E′", "allowed_in": "Raman and infrared", "gruneisen_parameter": 1.5, "slope_cm-1_per_GPa": 1.9, "kinetic_energy_and_motion": "Yb 63%, Pb 34%"}, {"frequency_cm-1": 67, "symmetry": "E″", "allowed_in": "Raman", "gruneisen_parameter": 2.2, "slope_cm-1_per_GPa": 3.1, "kinetic_energy_and_motion": "Yb 86%"}, {"frequency_cm-1": 70, "symmetry": "A1″", "allowed_in": "neither Raman nor infrared", "gruneisen_parameter": 1.6, "slope_cm-1_per_GPa": 2.4, "kinetic_energy_and_motion": "Pb 100%"}, {"frequency_cm-1": 73, "symmetry": "E′", "allowed_in": "Raman and infrared", "gruneisen_parameter": 2.1, "slope_cm-1_per_GPa": 3.2, "kinetic_energy_and_motion": "Yb 63%, Cd 21%, Pb 16%"}, {"frequency_cm-1": 76, "symmetry": "E″", "allowed_in": "Raman", "gruneisen_parameter": 2.0, "slope_cm-1_per_GPa": 3.3, "kinetic_energy_and_motion": "Cd 86%"}, {"frequency_cm-1": 77, "symmetry": "A2′", "allowed_in": "neither Raman nor infrared", "gruneisen_parameter": 1.8, "slope_cm-1_per_GPa": 2.8, "kinetic_energy_and_motion": "Yb 51%, Cd 49%"}, {"frequency_cm-1": 91, "symmetry": "E′", "allowed_in": "Raman and infrared", "gruneisen_parameter": 1.9, "slope_cm-1_per_GPa": 3.6, "kinetic_energy_and_motion": "Pb 64%, Yb 30%"}, {"frequency_cm-1": 94, "symmetry": "A2″", "allowed_in": "infrared", "gruneisen_parameter": 1.9, "slope_cm-1_per_GPa": 3.7, "kinetic_energy_and_motion": "Pb 52%, Yb 47%"}, {"frequency_cm-1": 98, "symmetry": "A2′", "allowed_in": "neither Raman nor infrared", "gruneisen_parameter": 1.5, "slope_cm-1_per_GPa": 3.2, "kinetic_energy_and_motion": "Cd 51%, Yb 49%"}, {"frequency_cm-1": 112, "symmetry": "A2″", "allowed_in": "infrared", "gruneisen_parameter": 2.3, "slope_cm-1_per_GPa": 5.5, "kinetic_energy_and_motion": "Pb 55%, Cd 40%"}, {"frequency_cm-1": 115, "symmetry": "A1′", "allowed_in": "Raman", "gruneisen_parameter": 2.0, "slope_cm-1_per_GPa": 4.8, "kinetic_energy_and_motion": "Cd 97%"}, {"frequency_cm-1": 118, "symmetry": "E′", "allowed_in": "Raman and infrared", "gruneisen_parameter": 1.8, "slope_cm-1_per_GPa": 4.5, "kinetic_energy_and_motion": "Pb 49%, Cd 47%"}, {"frequency_cm-1": 122, "symmetry": "E′", "allowed_in": "Raman and infrared", "gruneisen_parameter": 2.0, "slope_cm-1_per_GPa": 5.0, "kinetic_energy_and_motion": "Cd 53%, Pb 46%"}], "bulk_modulus_GPa": 48, "percent_change_of_axes_for_1_percent_of_volume": {"a": 0.36, "c": 0.29}}, "structure": {"cell": {"a": 7.746, "c": 4.688}, "sites": [["Yb", "3f", 0.423, 0, 0], ["Cd", "3g", 0.7504, 0, 0.5], ["Pb", "1a", 0, 0, 0], ["Pb", "2d", "1/3", "2/3", 0.5]], "relaxed_in": "r²SCAN", "starting_structure": "a calculated one from the Materials Project"}, "ground_state": {"method": "r²SCAN", "program": "dft", "energy_above_hull_meV_per_atom": 0, "magnetic_order": "none"}, "notes_on_the_results": {"notes": ["If it's really a metal, free electrons largely hide the infrared lines.", "A separate calculation of its harmonic spectrum, by frozen waves, found no imaginary mode at its own wavevectors.", "The remaining notes are on the crystal's structure and ground state.", "Spin–orbit coupling takes the ground state's density of states at the Fermi level from 0.32 to 0.73 per eV per atom. So large a change may come from a sharp peak, and is then unreliable."]}, "run_times": {"this_property": ["r²SCAN relaxation in a fixed cell, 7 runs (9 atoms, 539 k-points): from 11 s (1 step) to 38 s (3 steps) on 16 vCPUs, summing to 2.4 min.", "r²SCAN DFPT Γ-point phonons with their ground state, 3 runs (9 atoms, 539 k-points): 23 to 79 min each on 16 vCPUs, summing to 2.3 h.", "Together these used 38 vCPU-hours."]}}